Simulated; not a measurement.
{"formula": "BaCa2Sb2", "space_group": "P-3m1", "property": "effective masses", "method": {"name": "r²SCAN+rVV10 without spin–orbit coupling or phonons, as the bare bands' conductivity masses, averaged over each edge's carriers at 300 K", "program": "The DFT code and BoltzTraP2 26.3.1", "known_error": "In our tests against HSE06 with spin–orbit coupling, r²SCAN's mean masses were 8% off for the electrons of 12 semiconductors and 13% off for the holes of nine, which were mostly too light."}, "notes": ["A carrier's mass is the harmonic mean over directions.", "The distance to the next band is the least at one k-point, among the states within 0.1 eV of the edge.", "Spin–orbit coupling on its heavy atoms can change the masses markedly.", "The remaining notes are on the crystal's structure and ground state.", "The gap in r²SCAN+rVV10 is typically 20 to 30% too narrow, by our tests."], "values": {"electron_mass_mₑ": 0.56, "electron_masses_by_direction_mₑ": {"in the ab plane": 0.47, "along c": 0.95}, "electron_density_of_states_mass_mₑ": 1.3, "effective_density_of_conduction_states_at_300_K_per_cm3": 3.9e+19, "conduction_bottom_at": "M", "distance_to_the_next_conduction_band_eV": 1.05, "hole_mass_mₑ": 0.91, "hole_masses_by_direction_mₑ": {"in the ab plane": 2.1, "along c": 0.42}, "hole_density_of_states_mass_mₑ": 1.2, "effective_density_of_valence_states_at_300_K_per_cm3": 3.4e+19, "valence_top_at": "Γ", "distance_to_the_next_valence_band_eV": 0.14}, "structure": {"cell": {"a": 5.167, "c": 8.324}, "sites": [["Ba", "1a", 0, 0, 0], ["Ca", "2d", "1/3", "2/3", 0.3628], ["Sb", "2d", "1/3", "2/3", 0.7496]], "relaxed_in": "r²SCAN+rVV10", "starting_structure": "a calculated one, made by putting other elements into a structure from the Materials Project or the Crystallography Open Database and relaxing it with the learned potential PET-OMat"}, "ground_state": {"method": "r²SCAN+rVV10", "program": "dft", "energy_above_hull_meV_per_atom": 0, "magnetic_order": "none"}, "run_times": {"this_property": ["r²SCAN+rVV10 single point with band energies, 2 runs (5 atoms, 75 k-points): 9 s (bands at 40 k-points) and 14 s (bands at 46 k-points) on 4 vCPUs (AMD EPYC).", "r²SCAN+rVV10 single point with band energies, 4 runs (5 atoms, 75 k-points): from 6 s (bands at 210 k-points) to 11 s (bands at 250 k-points) on 16 vCPUs (AMD EPYC), summing to 32 s.", "BoltzTraP2, band interpolation and Boltzmann transport (5 atoms, 4 bands, 506 irreducible k-points): 25 s on 4 vCPUs (Intel Xeon).", "Together these used 12 vCPU-minutes."]}}